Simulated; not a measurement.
{"formula": "Zr5Sn3N", "space_group": "P6_3/mcm", "property": "phonon-limited electrical resistivity", "method": {"name": "Harmonic phonons and their coupling to the electrons by linear response in r²SCAN, without spin–orbit coupling, and then the Boltzmann equation, whose result our own script scales to the converged plasma energy", "program": "dft", "known_error": "In our tests it gave 0.35 to 1.6 times the measured resistivities of 37 compounds, and typically 0.85 times."}, "notes": ["The mesh of phonons stands for a supercell 12 Å wide. The electrons' smearing of 0.4 eV, with which the phonons were calculated, can hide a weak charge-density wave. For the sums over the Fermi surface, the phonons and their coupling were interpolated onto a much denser mesh.", "The resistivity that is given without an axis is the inverse of the conductivity's mean over directions, the mean free path is a mean too, and the plasma energy a root mean square.", "In our tests on 20 superconductors, λ in r²SCAN was typically 1.5 times the value inferred from experiment."], "caution": "Some of these results are doubtful; see the notes after them.", "structure": {"cell": {"a": 8.451, "c": 5.781}, "sites": [["Zr", "4d", "1/3", "2/3", 0], ["Zr", "6g", 0.2205, 0, 0.25], ["Sn", "6g", 0.5946, 0, 0.25], ["N", "2b", 0, 0, 0]], "relaxed_in": "r²SCAN", "starting_structure": "a calculated one from the Materials Project"}, "values": {"resistivity_300K_microohm_cm": 80, "resistivity_by_axis_300K_microohm_cm": {"a": 110, "c": 52}, "resistivity_rise_300K_percent_per_K": 0.37, "resistivity_77K_microohm_cm": 13, "resistivity_of_8nm_wire_along_best_of_three_axes_300K_microohm_cm": 63, "current_weighted_mean_free_path_300K_nm": 3.7, "drude_lifetime_300K_fs": 9.8, "electronic_thermal_conductivity_by_wiedemann_franz_300K_W_per_m_K": 9.2, "plasma_energy_eV": 2.5, "plasma_energy_by_axis_eV": {"a": 2.1, "c": 3.1}, "root_mean_square_fermi_speed_1e6_m_per_s": 0.3, "states_of_both_spins_at_fermi_level_per_eV_per_atom": 0.51, "electron_phonon_coupling_lambda": 0.44, "transport_electron_phonon_coupling": 0.45, "phonon_energy_below_which_half_of_the_transport_coupling_lies_meV": 14, "phonon_energy_below_which_half_of_the_resistivity_at_77K_lies_meV": 12}, "ground_state": {"method": "r²SCAN", "program": "dft", "energy_above_hull_meV_per_atom": 0, "magnetic_order": "none"}, "notes_on_the_results": {"notes": ["In μΩ cm, the resistivity is 1207 times the transport coupling, λ_tr, over the square of the plasma energy in eV, times 0.95 for how fully 300 K excites the phonons, and times 0.95 for the rest: the current favours the states that scatter least, and the bands change within kT of the Fermi level. The rise with temperature and the value at 77 K are by Ziman's formula, which at 77 K lay 10 to 80% above the full Boltzmann equation in our tests.", "The wire is a square one along c, the best of three directions at right angles, whose walls scatter every electron diffusely. Wires in other directions may differ: in our two tests on cubic metals, they gave up to 7% more in NiAl, and about twice as much in ReO₃.", "The mean free path isn't scaled to the converged plasma energy, and its convergence with the mesh for the Fermi surface wasn't checked. With an eighth of the points on the mesh for the Fermi surface, the resistivity comes out 2% higher, and changes by up to 3% along single directions, and the wire's differs by 3%. The full mesh's density of states is within 3% of the converged one. The phonons' own mesh wasn't refined."]}, "run_times": {"this_property": ["r²SCAN single point (18 atoms, 36 k-points): 10 s on 4 vCPUs (AMD EPYC).", "r²SCAN single point (18 atoms, 324 k-points): 9 s on 16 vCPUs (AMD EPYC).", "r²SCAN relaxation (18 atoms, 175 k-points, 2 steps): 7 s on 16 vCPUs (AMD EPYC).", "r²SCAN DFPT electron–phonon coupling with its ground state, Boltzmann resistivity and Eliashberg equations (18 atoms, 6×6×6 k-mesh, 2×2×2 q-mesh, 14×14×14 fine k- and q-mesh): 20 min on 60 vCPUs (AMD EPYC).", "Together these used 20 vCPU-hours."]}}